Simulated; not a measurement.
{"formula": "TiIr", "space_group": "Pm-3m", "property": "magnetic ground state among collinear orders", "method": {"name": "r²SCAN", "program": "dft", "known_error": "On metals with no moment on V to Ni or in an f shell in our tests, it told rightly whether a magnet has a net moment or is an antiferromagnet in 4 of 7, gave moments to 7 of 18 that have no magnetic order, and made weak magnets' moments several times too large."}, "notes": ["The moments are spins alone, and a site's is that within a sphere whose radius is about 0.4 of its atom's shortest bond.", "The values with spin–orbit coupling rest on a further run, with no atom moved and the spins started along c. All the others leave it out.", "The polarisation is averaged over about 0.1 eV.", "A real form can lie above another if it is made at high pressure or temperature. DFT can also misrank two forms, as r²SCAN puts rutile above anatase, and hcp Co above bcc.", "The magnetic orders were compared without spin–orbit coupling, which is strong on Ir, and can change which is lowest."], "caution": "Some of these results are doubtful; see the notes after them.", "structure": {"cell": {"a": 3.106}, "sites": [["Ti", "1a", 0, 0, 0], ["Ir", "1b", 0.5, 0.5, 0.5]], "relaxed_in": "r²SCAN", "starting_structure": "a calculated one from the Materials Project"}, "values": {"magnetic_order": "ferromagnetic", "kind_of_order_is_decided_in_this_method": true, "net_moment_μB_per_formula_unit": 0.71, "magnetisation_T": 0.28, "site_moments_μB": {"Ti": 0.22, "Ir": 0.46}, "spin_polarisation_at_fermi_level_percent": 59, "with_spin_orbit": {"sizes_of_spin_moments_μB": {"Ti": 0.21, "Ir": 0.44}, "net_spin_moment_μB_per_formula_unit": 0.68}, "without_it_on_the_same_k_points": {"sizes_of_spin_moments_μB": {"Ti": 0.22, "Ir": 0.46}, "net_spin_moment_μB_per_formula_unit": 0.71}, "list_of_orders": [{"order": "parallel spins", "energy_meV_per_magnetic_atom": 0}, {"order": "no moments", "energy_meV_per_magnetic_atom": 23}]}, "ground_state": {"method": "r²SCAN", "program": "dft", "energy_above_hull_meV_per_atom": 112}, "notes_on_the_results": {"notes": ["By their coarse meshes of k-points, the list's energies can be several meV off.", "The crystal lies 112 meV per atom above another structure of this formula, one from OQMD in space group Cmmm.", "DFT often gives a metal weak moments that the real one lacks, so this one's may not be real.", "This is the lowest state found from 11 collinear starts. The list's distances and energies, per Ir, are from rougher runs with fewer k-points, on the structure relaxed from parallel spins. With the two compared states relaxed and with the full k-points, the best other state lies 19.7 meV per Ir higher."]}}